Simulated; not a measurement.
{"series": "Al0.67Sc0.33N with n Mg on cation sites and n O on anion sites, in a cell of 48 formula units, stress-free", "what_changes": "the number n", "about": "These values are gathered from the members' own records, and the series may have further members that aren't given here. A pair of members is compared in the methods that have both. The methods disagree on it if two put it in opposite orders, each by more than any stated margin, and it's otherwise too close to tell if one is within that margin. Signs are counted likewise. A percentage is null where the mean size is within the margin. Agreement between methods doesn't show that they're right.", "quantities": [{"quantity": "the rock salt phase's energy over the wurtzite phase's, in meV per formula unit", "methods_and_checks": ["DFT, from structures that the learned potential PET-MAD proposed. Each semilocal functional has its own relaxations, and any other method is a single point on those of r²SCAN+rVV10. Rock salt's cations are always quasi-random. The nearest checks against measurements follow, for r²SCAN+rVV10. The dopant's share past which rock salt is lower than wurtzite, against where it first appears in films: 33% off on 4 values (mark 25%). This missed our marks. It's 49% against 35 to 40% in AlScN, 37% against 58% in ZnMgO, and 19% against 30% in AlCrN."], "members": [{"member": "n = 0 (Al32Sc16N48)", "r²SCAN+rVV10": 101.9, "r²SCAN": 147.4, "PBEsol": 26.4, "LDA": 3.3, "HSE06": 109.0}, {"member": "n = 1 (Al31Sc16MgN47O)", "r²SCAN+rVV10": 94.0, "r²SCAN": 139.1, "PBEsol": 22.2, "LDA": -1.4, "HSE06": 103.1}, {"member": "n = 2 (Al30Sc16Mg2N46O2)", "r²SCAN+rVV10": 92.3, "r²SCAN": 136.9, "PBEsol": 23.1, "LDA": -0.8, "HSE06": 103.5}, {"member": "n = 4 (Al28Sc16Mg4N44O4)", "r²SCAN+rVV10": 73.1, "r²SCAN": 117.2, "PBEsol": 10.2, "LDA": -14.9, "HSE06": 88.2}], "agreement": {"margin": 2.0, "all methods": {"on_each_member's_sign": {"agree": 1, "disagree": 1, "too_close_to_tell": 2}, "on_each_pair's_order": {"agree": 5, "disagree": 0, "too_close_to_tell": 1}}, "r²SCAN against r²SCAN+rVV10": {"on_each_member's_sign": {"agree": 4, "disagree": 0}, "on_each_pair's_order": {"agree": 5, "disagree": 0, "too_close_to_tell": 1}, "mean_difference": 44.8, "mean_absolute_difference_as_percent_of_the_mean_size": 49.6, "mean_absolute_difference_in_changes_between_members_as_percent_of_their_mean_size": 5.3}, "PBEsol against r²SCAN+rVV10": {"on_each_member's_sign": {"agree": 4, "disagree": 0}, "on_each_pair's_order": {"agree": 5, "disagree": 0, "too_close_to_tell": 1}, "mean_difference": -69.8, "mean_absolute_difference_as_percent_of_the_mean_size": 77.3, "mean_absolute_difference_in_changes_between_members_as_percent_of_their_mean_size": 45.9}, "LDA against r²SCAN+rVV10": {"on_each_member's_sign": {"agree": 1, "disagree": 1, "too_close_to_tell": 2}, "on_each_pair's_order": {"agree": 5, "disagree": 0, "too_close_to_tell": 1}, "mean_difference": -93.8, "mean_absolute_difference_as_percent_of_the_mean_size": 103.8, "mean_absolute_difference_in_changes_between_members_as_percent_of_their_mean_size": 38.7}, "HSE06 against r²SCAN+rVV10": {"on_each_member's_sign": {"agree": 4, "disagree": 0}, "on_each_pair's_order": {"agree": 5, "disagree": 0, "too_close_to_tell": 1}, "mean_difference": 10.6, "mean_absolute_difference_as_percent_of_the_mean_size": 11.8, "mean_absolute_difference_in_changes_between_members_as_percent_of_their_mean_size": 29.6}}}, {"quantity": "the wurtzite phase's gap, in eV", "methods_and_checks": ["DFT, from structures that the learned potential PET-MAD proposed. Each semilocal functional has its own relaxations, and any other method is a single point on those of r²SCAN+rVV10. The gap counts a defect's level. The nearest checks against measurements follow. The HSE06 gap, against AlScN, AlBN, AlYN and ZnMgO films: 12% off on 13 values (mark 10%); the changes are 39% off; 7 of 8 go the right way. This missed our marks."], "members": [{"member": "n = 0 (Al32Sc16N48)", "r²SCAN+rVV10": 3.7, "r²SCAN": 3.75, "PBEsol": 3.19, "LDA": 3.14, "HSE06": 4.58}, {"member": "n = 1 (Al31Sc16MgN47O)", "r²SCAN+rVV10": 3.76, "r²SCAN": 3.81, "PBEsol": 3.26, "LDA": 3.19, "HSE06": 4.63}, {"member": "n = 2 (Al30Sc16Mg2N46O2)", "r²SCAN+rVV10": 3.57, "r²SCAN": 3.63, "PBEsol": 3.05, "LDA": 2.97, "HSE06": 4.44}, {"member": "n = 4 (Al28Sc16Mg4N44O4)", "r²SCAN+rVV10": 3.44, "r²SCAN": 3.5, "PBEsol": 2.94, "LDA": 2.84, "HSE06": 4.34}], "agreement": {"margin": 0.03, "all methods": {"on_each_member's_sign": {"agree": 4, "disagree": 0}, "on_each_pair's_order": {"agree": 6, "disagree": 0}}, "r²SCAN against r²SCAN+rVV10": {"on_each_member's_sign": {"agree": 4, "disagree": 0}, "on_each_pair's_order": {"agree": 6, "disagree": 0}, "mean_difference": 0.055, "mean_absolute_difference_as_percent_of_the_mean_size": 1.5, "mean_absolute_difference_in_changes_between_members_as_percent_of_their_mean_size": 3.7}, "PBEsol against r²SCAN+rVV10": {"on_each_member's_sign": {"agree": 4, "disagree": 0}, "on_each_pair's_order": {"agree": 6, "disagree": 0}, "mean_difference": -0.508, "mean_absolute_difference_as_percent_of_the_mean_size": 14.0, "mean_absolute_difference_in_changes_between_members_as_percent_of_their_mean_size": 6.4}, "LDA against r²SCAN+rVV10": {"on_each_member's_sign": {"agree": 4, "disagree": 0}, "on_each_pair's_order": {"agree": 6, "disagree": 0}, "mean_difference": -0.582, "mean_absolute_difference_as_percent_of_the_mean_size": 16.1, "mean_absolute_difference_in_changes_between_members_as_percent_of_their_mean_size": 13.8}, "HSE06 against r²SCAN+rVV10": {"on_each_member's_sign": {"agree": 4, "disagree": 0}, "on_each_pair's_order": {"agree": 6, "disagree": 0}, "mean_difference": 0.88, "mean_absolute_difference_as_percent_of_the_mean_size": 24.3, "mean_absolute_difference_in_changes_between_members_as_percent_of_their_mean_size": 9.2}}}, {"quantity": "the barrier to uniform reversal by the layered hexagonal structure, in meV per formula unit", "methods_and_checks": ["DFT, from structures that the learned potential PET-MAD proposed. Each semilocal functional has its own relaxations, and any other method is a single point on those of r²SCAN+rVV10. A barrier is its top over the starting state, so it leaves out the larger climb from any lower structure on the way. Barriers have no measured values. The nearest checks against measurements follow, for r²SCAN+rVV10. The steepest slope of a uniform reversal's energy against its polarisation, in stress-free cells, against alloy films' coercive fields: 4.0 times as large on 9 values (mark 50%). This missed our marks. In clamped AlScN it's 6 times. Films switch by nuclei and moving walls. That slope's relative changes, against those of coercive fields: the changes are 39% off; 12 of 14 go the right way. This met our marks."], "members": [{"member": "n = 0 (Al32Sc16N48)", "r²SCAN+rVV10": 81.8, "r²SCAN": 91.2, "PBEsol": 52.7, "LDA": 46.0, "HSE06": 80.3}, {"member": "n = 1 (Al31Sc16MgN47O)", "r²SCAN+rVV10": 77.7, "r²SCAN": 86.8, "PBEsol": 50.5, "LDA": 43.9, "HSE06": 76.9}, {"member": "n = 2 (Al30Sc16Mg2N46O2)", "r²SCAN+rVV10": 69.9, "r²SCAN": 78.6, "PBEsol": 43.6, "LDA": 37.1, "HSE06": 69.2}, {"member": "n = 4 (Al28Sc16Mg4N44O4)", "r²SCAN+rVV10": 75.2, "r²SCAN": 83.2, "PBEsol": 50.9, "LDA": 45.0, "HSE06": 75.7}], "agreement": {"margin": 2.0, "all methods": {"on_each_member's_sign": {"agree": 4, "disagree": 0}, "on_each_pair's_order": {"agree": 4, "disagree": 0, "too_close_to_tell": 2}}, "r²SCAN against r²SCAN+rVV10": {"on_each_member's_sign": {"agree": 4, "disagree": 0}, "on_each_pair's_order": {"agree": 6, "disagree": 0}, "mean_difference": 8.8, "mean_absolute_difference_as_percent_of_the_mean_size": 11.6, "mean_absolute_difference_in_changes_between_members_as_percent_of_their_mean_size": 12.0}, "PBEsol against r²SCAN+rVV10": {"on_each_member's_sign": {"agree": 4, "disagree": 0}, "on_each_pair's_order": {"agree": 4, "disagree": 0, "too_close_to_tell": 2}, "mean_difference": -26.7, "mean_absolute_difference_as_percent_of_the_mean_size": 35.1, "mean_absolute_difference_in_changes_between_members_as_percent_of_their_mean_size": 40.1}, "LDA against r²SCAN+rVV10": {"on_each_member's_sign": {"agree": 4, "disagree": 0}, "on_each_pair's_order": {"agree": 4, "disagree": 0, "too_close_to_tell": 2}, "mean_difference": -33.2, "mean_absolute_difference_as_percent_of_the_mean_size": 43.5, "mean_absolute_difference_in_changes_between_members_as_percent_of_their_mean_size": 46.6}, "HSE06 against r²SCAN+rVV10": {"on_each_member's_sign": {"agree": 4, "disagree": 0}, "on_each_pair's_order": {"agree": 5, "disagree": 0, "too_close_to_tell": 1}, "mean_difference": -0.625, "mean_absolute_difference_as_percent_of_the_mean_size": 1.1, "mean_absolute_difference_in_changes_between_members_as_percent_of_their_mean_size": 16.0}}}, {"quantity": "the barrier on the lowest free path found, in meV per formula unit", "methods_and_checks": ["DFT, from structures that the learned potential PET-MAD proposed. Each semilocal functional has its own relaxations, and any other method is a single point on those of r²SCAN+rVV10. A barrier is its top over the starting state, so it leaves out the larger climb from any lower structure on the way. On a free path the rows of atoms needn't reverse in step, so its barrier depends on the cell's size. The main method is r²SCAN+rVV10. The other methods have only the saddle that is highest in the main one. Barriers have no measured values. The nearest checks against measurements follow, for r²SCAN+rVV10. The steepest slope of a uniform reversal's energy against its polarisation, in stress-free cells, against alloy films' coercive fields: 4.0 times as large on 9 values (mark 50%). This missed our marks. In clamped AlScN it's 6 times. Films switch by nuclei and moving walls. That slope's relative changes, against those of coercive fields: the changes are 39% off; 12 of 14 go the right way. This met our marks."], "members": [{"member": "n = 0 (Al32Sc16N48)", "r²SCAN+rVV10": 60.0, "r²SCAN": 58.1, "PBEsol": 56.9, "HSE06": 56.9}, {"member": "n = 1 (Al31Sc16MgN47O)", "note": "Its own record lists a doubt. In LDA no saddle was found near the free path's top, so it has no value there.", "r²SCAN+rVV10": 66.7, "HSE06": 62.3}, {"member": "n = 2 (Al30Sc16Mg2N46O2)", "r²SCAN+rVV10": 60.6, "r²SCAN": 69.1, "PBEsol": 31.4, "LDA": 24.0, "HSE06": 59.8}, {"member": "n = 4 (Al28Sc16Mg4N44O4)", "note": "Its own record lists a doubt. In PBEsol and LDA no saddle was found near the free path's top, so it has no value there.", "r²SCAN+rVV10": 56.4, "r²SCAN": 58.8, "HSE06": 55.3}]}, {"quantity": "the polarisation that reverses by the layered hexagonal structure, in μC/cm²", "methods_and_checks": ["DFT, from structures that the learned potential PET-MAD proposed. Each semilocal functional has its own relaxations, and any other method is a single point on those of r²SCAN+rVV10. The nearest checks against measurements follow, for r²SCAN+rVV10. The polarisation, against the remanent one of AlScN, AlBN, AlYN, AlGdN, GaScN and ZnMgO films: 7% off on 15 values (mark 10%); the changes are 37% off; 6 of 6 go the right way. This met our marks."], "members": [{"member": "n = 0 (Al32Sc16N48)", "r²SCAN+rVV10": 110.5, "r²SCAN": 111.3, "PBEsol": 108.4, "LDA": 108.6}, {"member": "n = 1 (Al31Sc16MgN47O)", "r²SCAN+rVV10": 108.3, "r²SCAN": 109.3, "PBEsol": 106.1, "LDA": 106.0}, {"member": "n = 2 (Al30Sc16Mg2N46O2)", "r²SCAN+rVV10": 104.1, "r²SCAN": 105.4, "PBEsol": 101.4, "LDA": 100.6}, {"member": "n = 4 (Al28Sc16Mg4N44O4)", "r²SCAN+rVV10": 100.0, "r²SCAN": 101.2, "PBEsol": 97.2, "LDA": 96.5}], "agreement": {"margin": 0.3, "all methods": {"on_each_member's_sign": {"agree": 4, "disagree": 0}, "on_each_pair's_order": {"agree": 6, "disagree": 0}}, "r²SCAN against r²SCAN+rVV10": {"on_each_member's_sign": {"agree": 4, "disagree": 0}, "on_each_pair's_order": {"agree": 6, "disagree": 0}, "mean_difference": 1.08, "mean_absolute_difference_as_percent_of_the_mean_size": 1.0, "mean_absolute_difference_in_changes_between_members_as_percent_of_their_mean_size": 4.8}, "PBEsol against r²SCAN+rVV10": {"on_each_member's_sign": {"agree": 4, "disagree": 0}, "on_each_pair's_order": {"agree": 6, "disagree": 0}, "mean_difference": -2.45, "mean_absolute_difference_as_percent_of_the_mean_size": 2.3, "mean_absolute_difference_in_changes_between_members_as_percent_of_their_mean_size": 7.3}, "LDA against r²SCAN+rVV10": {"on_each_member's_sign": {"agree": 4, "disagree": 0}, "on_each_pair's_order": {"agree": 6, "disagree": 0}, "mean_difference": -2.8, "mean_absolute_difference_as_percent_of_the_mean_size": 2.6, "mean_absolute_difference_in_changes_between_members_as_percent_of_their_mean_size": 16.8}}}]}